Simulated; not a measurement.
{"formula": "TlCaScCl6", "space_group": "P-31c", "property": "relaxed structure and formation energy", "method": {"name": "r²SCAN+rVV10", "program": "our DFT code"}, "notes": ["A learned potential took the relaxation's first steps, and DFT finished it. No distortion of lower symmetry was looked for, except any that an order of spins or orbitals brings, so the crystal may be unstable against one.", "The values with spin–orbit coupling rest on a further run, with no atom moved. All the others leave it out. In our tests on six compounds, our DFT code and VASP differed by 0.01 eV per atom on average in the coupling's effect on the formation energy.", "The hull is built from a list of measured and predicted phases of these elements, in the same method. Most of those were relaxed by a learned potential and then loosely by DFT, which in a few left the potential's cell as it was.", "In our tests the cohesive energies of 22 transition metals missed by 0.4 eV per atom on average, and a compound carries its elements' errors in proportion.", "Without spin–orbit coupling, which lowers free atoms of Tl, Pb, Bi and Po, the cohesive energy is too high.", "Our list of phases has no other structure of this formula, so none was compared.", "The gap of a halide in r²SCAN+rVV10 is typically 25 to 35% too narrow, by our tests."], "structure": {"cell": {"a": 6.867, "c": 13.063}, "sites": [["Tl", "2b", 0, 0, 0], ["Ca", "2c", "1/3", "2/3", 0.25], ["Sc", "2d", "2/3", "1/3", 0.25], ["Cl", "12i", 0.0247, 0.3876, 0.6382]], "relaxed_in": "r²SCAN+rVV10", "before_relaxation": {"source": "a calculated one from the Alexandria database", "space_group": "P-31c", "cell": {"a": 6.937, "c": 13.782}, "sites": [["Tl", "2b", 0, 0, 0], ["Ca", "2c", "1/3", "2/3", 0.25], ["Sc", "2d", "2/3", "1/3", 0.25], ["Cl", "12i", 0.0257, 0.3857, 0.644]]}}, "values": {"formation_energy_eV_per_atom": -2.317, "energy_above_hull_meV_per_atom": 22, "cohesive_energy_eV_per_atom": 4.17, "band_gap_eV": 3.53, "gap_is_direct": false, "least_direct_gap_eV": 3.65, "density_g_per_cm3": 3.13, "volume_Å3_per_atom": 29.63, "magnetic_order": "none", "formation_energy_with_spin_orbit_eV_per_atom": -2.296, "band_gap_with_spin_orbit_eV": 3.49, "least_direct_gap_with_spin_orbit_eV": 3.58, "dimensions_of_bonding": 3, "is_polar": false, "nearest_neighbours_Å": {"Sc–Cl": 2.5, "Ca–Cl": 2.72, "Tl–Cl": 3.15}, "neighbours": {"Tl": "6 Cl at 3.15 Å [TlCl₆ octahedron]", "Ca": "6 Cl at 2.72 Å [CaCl₆ octahedron, angles 77 to 97°]", "Sc": "6 Cl at 2.50 Å [ScCl₆ octahedron, angles 85 to 97°]", "Cl": "1 Sc at 2.50 Å, 1 Ca at 2.72 Å and 1 Tl at 3.15 Å"}, "shortest_distances_of_other_pairs_Å": {"Ca–Sc": 3.96}, "lowest_mixture_of_other_formulas": [{"formula": "Tl3ScCl6", "space_group": "P4_2/m", "share_of_atoms": 0.37, "formation_energy_eV_per_atom": -1.779, "structure_is_by_analogy": true}, {"formula": "CaCl2", "space_group": "Pbca", "share_of_atoms": 0.333, "formation_energy_eV_per_atom": -2.808, "structure_is_by_analogy": true}, {"formula": "ScCl3", "space_group": "R-3", "share_of_atoms": 0.296, "formation_energy_eV_per_atom": -2.51, "structure_is_from": "the Materials Project"}], "energy_above_that_mixture_meV_per_atom": 22}, "notes_on_the_results": {"notes": ["Through its 6 Cl, Tl shares corners with 6 Ca and 6 Sc. Through its 6 Cl, Ca shares edges with 3 Sc, and corners with 6 Tl. Through its 6 Cl, Sc shares edges with 3 Ca, and corners with 6 Tl.", "The formation energy is relative to hcp Tl, fcc Ca, hcp Sc (ferromagnetic in r²SCAN+rVV10, unlike the real metal; the moments lower that metal by about 40 meV per Sc atom) and Cl₂ molecules.", "The CaCl₂ in the mixture lies 10 meV per atom below a measured form, which is in space group Pnnm (COD 1011280).", "The relaxed crystal is itself among the listed phases, one from Alexandria.", "No moments survive from a start with parallel spins.", "The band gap is indirect, from Γ to M. The least direct gap lies at Γ."], "on_the_method": {"known_error": "On compounds with a large volume per atom in our tests, it missed measured formation enthalpies by 0.06 eV per atom and volumes by 1.7% on average. Its competing phases and elements may have used any of our builds. Put on one zero, their energies agreed within 0.13 meV per atom in nine of ten, but about one magnetic run in fifty ended in another state."}}, "run_times": {"relaxation_and_ground_state": ["The learned potential PET-MAD, first guess at the structure, which DFT may not use (18 atoms): 10 s on 4 vCPUs (AMD EPYC).", "Our DFT code, r²SCAN+rVV10 single point, 2 runs (18 atoms): 8 s (18 k-points) and 15 s (32 k-points, spin-polarised) on 4 vCPUs (AMD EPYC).", "Our DFT code, r²SCAN+rVV10 relaxation, 3 runs (18 atoms): from 8 s (32 k-points, 2 steps) to 12 s (32 k-points, 7 steps) on 16 vCPUs (Intel Xeon), summing to 31 s.", "Our DFT code, r²SCAN+rVV10 single point with band energies (18 atoms, 32 k-points, bands at 25 k-points): 10 s on 16 vCPUs (Intel Xeon).", "Our DFT code, r²SCAN+rVV10 single point with band energies (18 atoms, 32 k-points, bands at 9 k-points): 10 s on 4 vCPUs (AMD EPYC).", "Our DFT code, r²SCAN+rVV10+SOC single point with band energies (18 atoms, 18 k-points, bands at 9 k-points): 17 s on 16 vCPUs (Intel Xeon).", "Together these used 18 vCPU-minutes."]}}